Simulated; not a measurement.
{"formula": "Cu2BeSnS4", "space_group": "I-42m", "property": "second-order optical susceptibility", "method": {"name": "r²SCAN perturbation theory to third order, for the electrons at low frequency with the ions held", "program": "The DFT code, with our own scripts for the figures over directions", "known_error": "The error of these figures isn't known, since our tests against measurement counted no such run."}, "notes": ["The response has local fields but no excitons, and keeps r²SCAN's own gap, which is about 0.3 eV on its k-mesh, though a mesh can miss the band edges.", "Copper's filled 3d levels lie too high in r²SCAN, which often makes the gap far too narrow, so the electrons' response may be several times too large.", "A direction in square brackets is a lattice vector's.", "The values leave out spin–orbit coupling.", "The remaining notes are on the crystal's structure and ground state.", "r²SCAN puts Cu's and Ag's filled d levels too high, so such a compound's gap is typically 0.6 to 1.1 eV too narrow, and can close."], "caution": "Some of these results are doubtful; see the notes after them.", "structure": {"cell": {"a": 5.23, "c": 10.712}, "sites": [["Cu", "4d", 0, 0.5, 0.25], ["Be", "2a", 0, 0, 0], ["Sn", "2b", 0, 0, 0.5], ["S", "8i", 0.2243, 0.2243, 0.1255]], "relaxed_in": "r²SCAN", "starting_structure": "a calculated one, made by putting other elements into a structure from the Materials Project or the Crystallography Open Database and relaxing it with the learned potential PET-OMat"}, "values": {"powder_d_pm_per_V": null, "largest_d_with_pump_and_harmonic_polarised_alike_pm_per_V": null}, "ground_state": {"method": "r²SCAN", "program": "dft", "energy_above_hull_meV_per_atom": 26, "magnetic_order": "none"}, "notes_on_the_results": {"notes": ["This run failed a check, so its figures are only in these notes, as calculated, and aren't given as values. In r²SCAN the least direct gap is only 0.34 eV, under our limit of 0.7 eV, below which a response of third order depends strongly on the gap, and may not be converged.", "d = χ⁽²⁾/2 in pm/V, with x, y and z along a, b and c: d₁₄ = −26.4, and symmetry gives the rest.", "Kurtz and Perry's root mean square over orientations, as for a powder, is 22.3 pm/V. With the pump and its harmonic polarised alike, d reaches 30.5 pm/V, along [221].", "The electrons' refractive index at low frequency is 2.998 for light polarised across c and 2.967 along it. Miller's ratio, the powder's d over the cube of the mean susceptibility of 7.93, is 0.045 pm/V. The run bounds its own numerical error at 0.11 pm/V in an entry of d."]}, "run_times": {"this_property": ["r²SCAN DFPT Raman tensors and χ⁽²⁾ with their ground state (8 atoms, 5×5×5 k-mesh, 8×8×8 k-mesh for the density and further k-points of its own for the field's response): 6.0 min on 16 vCPUs (AMD EPYC)."]}}